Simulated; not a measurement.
{"step": "Mo(OH)Cl4* + H* → MoCl4* + H2O*", "face": "hexagonal MoSi₂(10-11)", "about": "Part of a network of reactions for the thermal atomic layer deposition of MoSi2 on itself. The slab was cut from the crystal at rev-vdW-DF2's lattice (a = 4.612, c = 6.600 Å), and is 6.8 Å thick, with its lowest 45% of atoms held and Si outermost. In rev-vdW-DF2 it had the lowest surface energy, by only 0.7%, of 24 endings of 6 low-index faces that aren't polar, each in its smallest cell, at chemical potentials midway between those of the film's equilibria with its two neighbouring solids. In rev-vdW-DF2's tests of this slab with Cl, CO and an adatom, a finer k-mesh than the energies' moved an energy of adsorption by up to 0.02 eV (1.5%), a wider cell (where the site was the same) by 0.02 eV (1.3%), and more held layers by 0.03 eV (2.0%), where the percentages are of those energies' mean size. The solid MoSi2 of a cycle's reactions is the usual form, against which this one's static energy is +0.028 eV an atom in rev-vdW-DF2. The film is taken to be this form of the crystal, though it may grow in another, or be amorphous.", "method": "Plane-wave PAW DFT in our DFT code. rev-vdW-DF2 made the structures and vibrations, from starts that learned potentials proposed, and r²SCAN+rVV10, optB88-vdW and RPBE are single points on those structures. optB88-vdW is close kin to rev-vdW-DF2, so their agreement shows little, and RPBE has no dispersion, so it binds large fragments too weakly. A star marks what is adsorbed. Each fragment is alone in its cell on a clean face, where a film that grows is crowded and rough. Energies are electronic, with no zero-point energy unless they say so. The slab is Mo18Si42, with its lowest 27 atoms held, in a cell of 1.07 nm² by 22.5 Å, with a dipole correction. Its k-mesh is 2×2 shifted for structures and 3×3 for energies, which are extrapolated from a Gaussian smearing of 0.2 eV. Each energy had a search for lower electronic states. rev-vdW-DF2's also tested for a magnet, and the other methods have spin only where it found one. Wavenumbers are with the slab held still, so by the reduced mass the stretch of a bond to one of its atoms is too low, by up to about half where that atom is much the lighter. Reactants and products are each at their lowest found, and apart, from runs that aren't among those timed here. For a metal complex that any cycle doses, a whole silane, H2, O2, O3 and N2O, that is only among the forms in which it lands from the gas. Atoms count as bonded within 1.22 times the sum of their covalent radii plus 0.1 Å, and hollows of different stacking aren't told apart.", "search": "The learned potential PET-MAD began 36 scans and 80 guesses with the bonds half made, and refined the lowest, which it also tried at 24 other places. Another learned potential climbed from 32 copies of the lowest tops. DFT tried 1 of the lowest paths, and a lower one may exist. Moves between sites and conformers are taken to be faster than the step. One calculator jumped between all these structures, which is the likely cause of any warning on its trajectory's energy.", "known_errors": ["Against 15 barriers of small molecules on Ru, Rh, Ir and NiAl, derived from measurements (three are those of functionals that match molecular beams, one of them RPBE), the mean absolute error was 0.41 eV (46% of the mean size) in rev-vdW-DF2, 0.50 (55%) in r²SCAN+rVV10, 0.35 (39%) in optB88-vdW and 0.16 (18%) in RPBE. On average rev-vdW-DF2 put the 7 from the gas 0.56 eV (77%) too low, the 5 splittings on the surface 0.29 eV (31%) too low and the 3 recombinations 0.28 eV (22%) too high. In rev-vdW-DF2, 29 differences between them of over 0.2 eV (0.87 on average) were 58% off, and 86% had the right sign. So rev-vdW-DF2 missed our pass mark (0.2 eV and 25%, with differences under 50% off and 85% right in sign). RPBE met it. Trends between faces are barely tested. No measured case had a halogen, a precursor or a large ligand, or was on Mo or a silicide.", "In all 26 whole reactions that were checked against tabulated enthalpies (of metal halides, carbonyls and RuO₄), all four methods put the way from the gaseous precursor to the film too far uphill, by a mean 1.6 to 1.9 eV a molecule (47% to 57% of the mean size). Their spread doesn't show this error, and how it's shared among the steps is unknown.", "A random 162 steps were searched again on PET-MAD alone, about three times as hard and from another seed. In rev-vdW-DF2 its top was over 0.1 eV lower (about 14% of a typical barrier) in 24, and that much higher in 11. Only 10 of the lower ones were converged saddles that lead to the products, and those were at most 0.5 eV lower.", "As a test of the program alone, VASP made r²SCAN+rVV10 single points on the same structures for 1099 steps of smaller fragments without spin. Its barriers differed from our DFT code's by a mean 0.004 eV (0.6% of their mean size), and by at most 0.03."], "outcome": "The top is a saddle that was converged on DFT's forces, with a negative curvature along its mode. DFT relaxations from its two sides gave the structures before and after it. Those could stop at 0.05 eV/Å, so either may be a shelf and no true minimum. It's the highest point of a path of several stages, not all of which DFT followed.", "top_above_the_reactants_eV": {"rev-vdW-DF2": 1.92, "r²SCAN+rVV10": 2.2, "optB88-vdW": 1.99, "RPBE": 1.95, "range": "0.28 eV, 14% of their mean size (0.28 eV without RPBE)"}, "reaction_energy_eV": {"rev-vdW-DF2": 1.08, "r²SCAN+rVV10": 1.39, "optB88-vdW": 1.19, "RPBE": 0.76, "range": "0.63 eV, 57% of their mean size (0.31 eV without RPBE)", "signs": "agree"}, "rates": {"about": "By transition-state theory, at kT/h over the highest in free energy of the top and the two sides, with no tunnelling, diffusion or count of equivalent paths. Where two fragments meet, a constant is per site, and is to be multiplied by both coverages. The adsorbate's atoms vibrate harmonically on a rigid slab, with imaginary modes and those under 50 cm⁻¹ raised to that, which understates the entropy of what is loosely bound.", "°C": [200, 300, 400], "forward": {"rev-vdW-DF2_zero_point_change_to_the_top_eV": -0.07, "rev-vdW-DF2_prefactor_over_the_top_at_300_°C_per_s": "9.1e+12", "log10_rate_constant_per_s": {"rev-vdW-DF2": [-6.8, -3.3, -0.9], "r²SCAN+rVV10": [-9.8, -5.8, -2.9], "optB88-vdW": [-7.5, -3.9, -1.4], "RPBE": [-7.1, -3.5, -1.1], "range": [3.0, 2.5, 2.0], "range_without_RPBE": [3.0, 2.5, 2.0]}}, "backward": {"rev-vdW-DF2_zero_point_change_to_the_top_eV": -0.15, "rev-vdW-DF2_prefactor_over_the_top_at_300_°C_per_s": "1.9e+11", "log10_rate_constant_per_s": {"rev-vdW-DF2": [3.9, 5.2, 6.1], "r²SCAN+rVV10": [4.3, 5.5, 6.4], "optB88-vdW": [4.4, 5.6, 6.4], "RPBE": [0.3, 2.2, 3.5], "range": [4.1, 3.4, 2.9], "range_without_RPBE": [0.5, 0.4, 0.3]}}}, "in_rev-vdW-DF2": {"apart": {"Mo(OH)Cl4*": "Mo to 2 Mo and 2 Si; Cl to 1 Si (×2); Cl to 1 Mo and 1 Si; O to 1 Si", "H*": "H to 1 Mo and 1 Si", "MoCl4*": "Mo to 1 Mo and 3 Si; Cl to 1 Si; Cl to 1 Mo and 1 Si", "H2O*": "O to 1 Si"}, "along_the_path": {"before": {"eV_against_the_top_on_the_structures_mesh": -1.61, "parting_Mo1–O6_Å": 2.2, "forming_O6–H8_Å": 3.59, "bonded": "Mo to 2 Mo and 2 Si; Cl to 1 Si (×2); Cl to 1 Mo and 1 Si; O to 1 Si; H to 1 Si"}, "top": {"eV_against_the_top_on_the_structures_mesh": 0.0, "parting_Mo1–O6_Å": 2.3, "forming_O6–H8_Å": 1.25, "bonded": "Mo to 2 Mo and 2 Si; Cl to 1 Si (×2); Cl to 1 Mo; O to 1 Si; H to 1 Si"}, "after": {"eV_against_the_top_on_the_structures_mesh": -0.22, "parting_Mo1–O6_Å": 2.43, "forming_O6–H8_Å": 1.0, "bonded": "Mo to 2 Mo and 2 Si; Cl to 1 Si (×2); Cl to 1 Mo; O to 1 Si"}}, "at_the_top": {"bonds_to_the_slab_Å": {"Mo1–Si(s)": [2.55, 2.56], "Mo1–Mo(s)": [3.09, 3.17], "Cl2–Si(s)": [2.31], "Cl4–Mo(s)": [2.49], "Cl5–Si(s)": [2.19], "O6–Si(s)": [1.9], "H8–Si(s)": [1.83]}, "own_bonds_Å": {"Mo1–Cl2": 2.5, "Mo1–Cl3": 2.42, "Mo1–Cl4": 2.37, "Mo1–Cl5": 2.58, "Mo1–O6": 2.3, "O6–H7": 1.0, "O6–H8": 1.25}, "bader_charge_e": -1.59, "bader_charges_e": {"Mo1": 1.12, "Cl2": -0.59, "Cl3": -0.55, "Cl4": -0.52, "Cl5": -0.65, "O6": -1.26, "H7": 0.6, "H8": 0.26}, "work_function_eV": {"clean": 5.07, "with_it": 5.26}, "d_band_centre_of_the_bonded_atoms_when_clean_eV": -0.19, "moment_of_the_cell_μB": 0.31, "largest_move_of_a_slab_atom_Å": 1.05, "wavenumbers_cm-1": "1214i 70 76 83 116 123 141 153 157 173 187 245 261 276 292 312 317 353 451 680 692 871 1206 3262", "structure_Å": "Mo1 0.00 0.00 1.16; Cl2 1.50 1.77 2.11; Cl3 -0.64 -0.51 3.44; Cl4 -1.79 1.55 1.27; Cl5 1.83 -1.70 1.81; O6 -1.80 -1.43 1.05; H7 -1.73 -1.84 1.96; H8 -2.86 -0.77 1.02; Mo(s) 0.11 -1.07 -1.74; Mo(s) -1.16 1.86 -1.12; Si(s) 1.33 1.70 -0.19; Si(s) 1.99 -0.85 -0.20; Si(s) -1.94 -2.32 -0.62; Si(s) -4.26 0.20 0.35"}}, "doubts": ["Some of these results are doubtful; see the notes after them."], "notes_on_the_results": {"doubts": ["Mo(OH)Cl4* moves an atom of the slab by 0.97 Å, so it doesn't simply lie on the face as that was cut.", "MoCl4* moves an atom of the slab by 0.96 Å, so it doesn't simply lie on the face as that was cut.", "The top moves an atom of the slab by 1.05 Å, so it doesn't simply lie on the face as that was cut."]}, "run_times": ["a search for a fragment's poses with the learned potential PET-MAD (67 atoms): 862 s on 16 vCPUs (Intel Xeon).", "a search for a step's saddles with the learned potential PET-MAD (68 atoms): 3,586 s on 16 vCPUs (AMD EPYC).", "rev-vdW-DF2 search for a saddle and its ends in our DFT code, with the learned potential PET-MAD choosing the steps, 2 runs (68 atoms): 1,048 to 1,695 s each on 16 vCPUs (AMD EPYC).", "rev-vdW-DF2 relaxation of a slab in our DFT code (60 atoms): 35 s on 16 vCPUs (Intel Xeon).", "rev-vdW-DF2 single point on a slab in our DFT code, with a search for lower electronic states, 3 runs (60 to 68 atoms): 17 to 494 s each on 16 vCPUs (AMD EPYC, Intel Xeon).", "r²SCAN+rVV10 single point on a slab in our DFT code, with a search for lower electronic states, 2 runs (60 to 68 atoms): 61 to 270 s each on 16 vCPUs (AMD EPYC).", "optB88-vdW single point on a slab in our DFT code, with a search for lower electronic states, 2 runs (60 to 68 atoms): 101 to 500 s each on 16 vCPUs (Intel Xeon).", "RPBE single point on a slab in our DFT code, with a search for lower electronic states, 2 runs (60 to 68 atoms): 34 to 182 s each on 16 vCPUs (Intel Xeon).", "searches for saddles and their ends with a learned potential, and not DFT (68 atoms): 23 s on one shared H100.", "rev-vdW-DF2 force constants of an adsorbate by finite differences in our DFT code, 2 runs (68 atoms): 261 to 325 s each on 16 vCPUs (Intel Xeon)."]}